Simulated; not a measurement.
{"formula": "BiRu2O6", "space_group": "P-31m", "property": "orbital make-up of the electronic states", "method": {"name": "r²SCAN, with Löwdin's projections of the states", "program": "our DFT code", "known_error": "In our tests on 61 crystals, our DFT code and VASP agreed within 0.05 eV on a centre and 1 point on a share nine times in ten, but another choice of orbitals often changes a share by 10 to 60% of itself, and typically moves a centre by 0.1 eV, or by 0.3 for an early metal's d and 0.7 for a metal's p."}, "notes": ["Our DFT code projects the states on free atoms' orbitals, made orthogonal by Löwdin's method, and our own script averages over energy, so counts and shares are approximate.", "A shell's centre is the mean energy of the middle 80% of its filled states, over all its element's atoms, and its marks are the means around their 10% and 90% points. Its count includes its share of the bonds, so a formally empty shell has one too.", "What a shell has below the lowest energy that is counted, as in the 2s bands of N, O and F, is left out, so its count can be short.", "Energies are from the valence-band top, and states are counted down to −12 eV, or −17 for Bi 6s. A shell may have gaps between its marks, so its centre is a mean and needn't be a level. Weight in a distant band can pull a mark far out, and the centre too.", "The shares of the highest filled and the lowest empty state are means over any states that are degenerate with them. Those within 0.3 eV can differ, since a flatter band nearby can outweigh that state.", "The rest of the states lies in shells that aren't named, such as most elements' outer s, or in no orbital, as between the atoms. Most metals' empty p shells aren't projected on, so their neighbours' counts and shares take in part of that weight.", "These states are calculated without spin–orbit coupling, which would split Bi 6p.", "The remaining notes are on the crystal's structure and ground state.", "The ground state's two gaps alone don't show whether spin–orbit coupling has inverted the bands.", "The magnetic orders were compared without spin–orbit coupling, which is strong on Ru, and can change which is lowest.", "r²SCAN can choose the wrong magnetic order, or give one to a crystal that really has none."], "caution": "The crystal's structure or ground state is in some doubt; see the notes after the results.", "values": {"filled_shells": {"Bi 6s": {"electrons_per_atom": 1.8, "centre_eV": -9.23, "lower_mark_eV": -10.9, "upper_mark_eV": -2.0}, "Bi 6p": {"electrons_per_atom": 1.2, "centre_eV": -5.18, "lower_mark_eV": -7.3, "upper_mark_eV": -1.5}, "Ru 4d": {"electrons_per_atom": 5.8, "centre_eV": -4.08, "lower_mark_eV": -7.1, "upper_mark_eV": -0.5}, "O 2p": {"electrons_per_atom": 4.9, "centre_eV": -4.29, "lower_mark_eV": -6.9, "upper_mark_eV": -1.7}}, "shares_within_0.3_eV_of_the_valence_band_top_percent": {"Ru 4d": 82, "O 2p": 15, "Bi 6p": 2, "the rest": 2}, "shares_within_0.3_eV_of_the_conduction_band_bottom_percent": {"Ru 4d": 69, "O 2p": 27, "Bi 6p": 2, "the rest": 2}, "shares_of_the_highest_filled_state_percent": {"Ru 4d": 77, "O 2p": 20, "Bi 6p": 2, "the rest": 2}, "shares_of_the_lowest_empty_state_percent": {"Ru 4d": 71, "O 2p": 19, "Bi 6p": 8, "the rest": 2}}, "structure": {"cell": {"a": 5.198, "c": 4.924}, "sites": [["Bi", "1a", 0, 0, 0], ["Ru", "2d", "1/3", "2/3", 0.5], ["O", "6k", 0.3643, 0, 0.2838]], "relaxed_in": "r²SCAN", "starting_structure": "a calculated one from the Alexandria database"}, "ground_state": {"method": "r²SCAN", "program": "our DFT code", "energy_above_hull_meV_per_atom": 28, "magnetic_order": "antiferromagnetic"}, "notes_on_the_results": {"notes": ["The remaining notes are on the crystal's structure and ground state.", "Without a U, the gap in r²SCAN of a compound with moments on an open d shell can be several times too narrow."]}, "run_times": {"this_property": ["Our DFT code, r²SCAN single point with density of states (18 atoms, 147 k-points, 864-point k-mesh for the density of states, spin-polarised): 34 s on 16 vCPUs (AMD EPYC)."]}}